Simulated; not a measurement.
{"step": "SiH2F2* → SiHF2* + H*", "face": "Ir(111)", "about": "Part of a network of reactions for the thermal atomic layer deposition of Ir on itself. The slab was cut from the crystal at rev-vdW-DF2's lattice (a = 3.859 Å), and is 11.1 Å thick, with its lowest 67% of atoms held. In rev-vdW-DF2's tests of this slab with Cl, CO and an adatom, a finer k-mesh than the energies' moved an energy of adsorption by up to 0.02 eV (1.0%), a wider cell (where the site was the same) by 0.05 eV (2.3%), and more held layers by 0.06 eV (2.9%), where the percentages are of those energies' mean size.", "method": "Plane-wave PAW DFT in our DFT code. rev-vdW-DF2 made the structures and vibrations, from starts that learned potentials proposed, and r²SCAN+rVV10, optB88-vdW and RPBE are single points on those structures. optB88-vdW is close kin to rev-vdW-DF2, so their agreement shows little, and RPBE has no dispersion, so it binds large fragments too weakly. A star marks what is adsorbed. Each fragment is alone in its cell on a clean face, where a film that grows is crowded and rough. Energies are electronic, with no zero-point energy unless they say so. The slab is Ir96, with its lowest 64 atoms held, in a cell of 1.03 nm² by 30 Å, with a dipole correction. Its k-mesh is 2×2 shifted for structures and 3×3 shifted for energies, which are extrapolated from a Gaussian smearing of 0.2 eV. Each energy had a search for lower electronic states. rev-vdW-DF2's also tested for a magnet, and the other methods have spin only where it found one. Wavenumbers are with the slab held still, so by the reduced mass the stretch of a bond to one of its atoms is too low, by up to about half where that atom is much the lighter. Reactants and products are each at their lowest found, and apart, from runs that aren't among those timed here. For a metal complex that any cycle doses, a whole silane, H2, O2, O3 and N2O, that is only among the forms in which it lands from the gas. Free molecules and solids were relaxed in rev-vdW-DF2 too, in cells and meshes of their own, and each method has one cutoff for them and the slab. Atoms count as bonded within 1.22 times the sum of their covalent radii plus 0.1 Å, and hollows of different stacking aren't told apart.", "search": "The learned potential PET-MAD began 18 scans and 40 guesses with the bonds half made, and refined the lowest. DFT tried 1 of the lowest paths, and a lower one may exist. Moves between sites and conformers are taken to be faster than the step. One calculator jumped between all these structures, which is the likely cause of any warning on its trajectory's energy.", "known_errors": ["Against 15 barriers of small molecules on Ru, Rh, Ir and NiAl, derived from measurements (three are those of functionals that match molecular beams, one of them RPBE), the mean absolute error was 0.41 eV (46% of the mean size) in rev-vdW-DF2, 0.50 (55%) in r²SCAN+rVV10, 0.35 (39%) in optB88-vdW and 0.16 (18%) in RPBE. On average rev-vdW-DF2 put the 7 from the gas 0.56 eV (77%) too low, the 5 splittings on the surface 0.29 eV (31%) too low and the 3 recombinations 0.28 eV (22%) too high. In rev-vdW-DF2, 29 differences between them of over 0.2 eV (0.87 on average) were 58% off, and 86% had the right sign. So rev-vdW-DF2 missed our pass mark (0.2 eV and 25%, with differences under 50% off and 85% right in sign). RPBE met it. Trends between faces are barely tested. No measured case had a halogen, a precursor or a large ligand, or was on Mo or a silicide.", "A random 162 steps were searched again on PET-MAD alone, about three times as hard and from another seed. In rev-vdW-DF2 its top was over 0.1 eV lower (about 14% of a typical barrier) in 24, and that much higher in 11. Only 10 of the lower ones were converged saddles that lead to the products, and those were at most 0.5 eV lower.", "As a test of the program alone, VASP made r²SCAN+rVV10 single points on the same structures for 1099 steps of smaller fragments without spin. Its barriers differed from our DFT code's by a mean 0.004 eV (0.6% of their mean size), and by at most 0.03."], "outcome": "On the lowest proposed path DFT found no saddle, and its start relaxed straight to the products. The top is no stationary point: DFT relaxed it with its reacting coordinates held where PET-MAD's path was highest, and with springs on any other bond within the adsorbate that was about to part. Its distances from the slab were held too, as a first relaxation slid away from that point or was otherwise unsound.", "in_rev-vdW-DF2": {"apart": {"SiHF2*": "Si to 1 Ir", "H*": "H to 1 Ir"}, "along_the_path": {"top": {"eV_against_the_top_on_the_structures_mesh": 0.0, "parting_Si2–H3_Å": 1.47, "bonded": "no bond to the slab"}, "after": {"eV_against_the_top_on_the_structures_mesh": -1.34, "parting_Si2–H3_Å": 2.44, "bonded": "Si to 1 Ir; H to 2 Ir"}}, "at_the_top": {"bonds_to_the_slab_Å": "none, and the nearest contact is 2.91 Å", "own_bonds_Å": {"F1–Si2": 1.6, "Si2–H3": 1.47, "Si2–H4": 1.48, "Si2–F5": 1.6}, "bader_charge_e": -0.04, "bader_charges_e": {"F1": -0.86, "Si2": 2.99, "H3": -0.66, "H4": -0.65, "F5": -0.86}, "work_function_eV": {"clean": 5.75, "with_it": 5.38}, "largest_move_of_a_slab_atom_Å": 0.01, "wavenumbers_cm-1": "34i 25i 26 44 44 56 306 655 682 822 848 915 931 2215 2233", "structure_Å": "F1 0.00 0.00 3.31; Si2 0.89 1.27 3.69; H3 2.15 1.23 2.92; H4 1.05 1.32 5.16; F5 0.04 2.55 3.23"}}, "notes": ["SiH2F2* has no energy, as it relaxed to SiF2* + 2 H*."], "doubts": ["Some of these results are doubtful; see the notes after them."], "notes_on_the_results": {"doubts": ["On PET-MAD the molecule broke as it landed in 102 of 112 tries, so it probably also has a faster way to split than this one."]}, "run_times": ["a search for a fragment's poses with the learned potential PET-MAD (101 atoms): 1,362 s on 16 vCPUs (AMD EPYC).", "a search for a step's saddles with the learned potential PET-MAD (101 atoms): 1,183 s on 16 vCPUs (AMD EPYC).", "rev-vdW-DF2 search for a saddle and its ends in our DFT code, with the learned potential PET-MAD choosing the steps (101 atoms): 1,494 s on 16 vCPUs (Intel Xeon).", "rev-vdW-DF2 relaxation of a slab in our DFT code (96 atoms): 58 s on 16 vCPUs (AMD EPYC).", "rev-vdW-DF2 single point on a slab in our DFT code, with a search for lower electronic states, 3 runs (96 to 101 atoms): 37 to 503 s each on 16 vCPUs (AMD EPYC).", "r²SCAN+rVV10 single point on a slab in our DFT code, with a search for lower electronic states, 2 runs (96 to 101 atoms): 276 to 633 s each on 16 vCPUs (AMD EPYC, Intel Xeon).", "optB88-vdW single point on a slab in our DFT code, with a search for lower electronic states, 2 runs (96 to 101 atoms): 70 to 205 s each on 16 vCPUs (AMD EPYC, Intel Xeon).", "RPBE single point on a slab in our DFT code, with a search for lower electronic states, 2 runs (96 to 101 atoms): 52 to 82 s each on 16 vCPUs (AMD EPYC).", "rev-vdW-DF2 relaxation of a held top in our DFT code, with the learned potential PET-MAD choosing the steps (101 atoms): 333 s on 16 vCPUs (Intel Xeon).", "rev-vdW-DF2 force constants of an adsorbate by finite differences in our DFT code (101 atoms): 1,638 s on 16 vCPUs (Intel Xeon)."]}